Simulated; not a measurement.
{"formula": "Cs2PO3F", "space_group": "Pnma", "property": "elastic stiffness", "method": {"name": "r²SCAN, from the stresses under strains of about 1% with the atoms relaxed, at 0 K", "program": "dft", "known_error": "In our tests of r²SCAN on semiconductors and insulators without moments, the bulk modulus was typically 6% from the measured one (167 crystals), and the shear modulus 4%, mostly too high (57)."}, "notes": ["The constants are the independent ones, in Voigt's notation, with x along a and y in the plane of a and b.", "The first three moduli are a polycrystal's, as Hill's means of Reuss's and Voigt's bounds, and they give the sound speeds and the Debye temperature. The hydrostatic bulk modulus is a single crystal's, in the limit of zero pressure. The minimum conductivity is Cahill's estimate of what vibrations alone would carry in the same solid fully disordered, at high temperature, and isn't the crystal's.", "An elastically stable crystal can still have unstable vibrations.", "The remaining notes are on the crystal's structure and ground state.", "The gap in r²SCAN is typically 20 to 30% too narrow, by our tests."], "structure": {"cell": {"a": 8.353, "b": 6.374, "c": 11.019}, "sites": [["Cs", "4c", 0.0023, 0.25, 0.213], ["Cs", "4c", 0.3281, 0.25, 0.9167], ["P", "4c", 0.2523, 0.25, 0.5835], ["O", "4c", 0.2021, 0.25, 0.4516], ["O", "8d", 0.2156, 0.0499, 0.6514], ["F", "4c", 0.4498, 0.25, 0.5767]], "relaxed_in": "r²SCAN", "starting_structure": "a measured one from the Crystallography Open Database"}, "values": {"bulk_modulus_GPa": 26.2, "shear_modulus_GPa": 10.7, "young_modulus_GPa": 28.4, "poisson_ratio": 0.32, "elastically_stable": true, "elastic_constants_GPa": {"C11": 41.7, "C12": 17.6, "C13": 17.6, "C22": 44.0, "C23": 18.1, "C33": 43.5, "C44": 11.4, "C55": 11.3, "C66": 7.0}, "density_g_per_cm3": 4.12, "hydrostatic_bulk_modulus_GPa": 26.2, "bulk_modulus_bounds_GPa": [26.2, 26.2], "shear_modulus_bounds_GPa": [10.5, 11.0], "universal_anisotropy_index": 0.24, "bulk_over_shear_modulus": 2.44, "young_moduli_along_x_y_z_GPa": [31.7, 33.4, 33.0], "linear_compressibilities_along_x_y_z_per_TPa": [13.6, 12.2, 12.4], "longitudinal_sound_speed_km_per_s": 3.14, "transverse_sound_speed_km_per_s": 1.62, "mean_sound_speed_km_per_s": 1.81, "debye_temperature_K": 195, "minimum_lattice_thermal_conductivity_W_per_m_K": 0.47}, "ground_state": {"method": "r²SCAN", "program": "dft", "energy_above_hull_meV_per_atom": 0, "magnetic_order": "none"}, "run_times": {"this_property": ["r²SCAN relaxation in a fixed cell for the elastic constants, 7 runs (28 atoms, 36 k-points): from 10 s (2 steps) to 31 s (5 steps) on 16 vCPUs (AMD EPYC), summing to 2.7 min."]}}